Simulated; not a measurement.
{"formula": "GaS", "space_group": "P6_3/mmc", "property": "Bader charges", "method": {"name": "r²SCAN+rVV10, with Bader's analysis of the density", "program": "our DFT code", "known_error": "In our tests on over 100 crystals, our DFT code's and VASP's mean charges of an element differed by 0.01 e in the median, and by about 0.3 e at most, in perchlorates, where our DFT code's match a calculation with all the electrons."}, "notes": ["A Bader charge is not an oxidation state: in a salt it's usually smaller, and in an alloy it also counts how the atoms share the space.", "Our own script averages the atoms' charges, and gives any maximum of the density on a bond between two like atoms of a non-metal or metalloid to those atoms.", "The remaining notes are on the crystal's structure and ground state.", "The gap in r²SCAN+rVV10 is typically 20 to 30% too narrow, by our tests."], "values": {"mean_charges_e": {"Ga": 0.88, "S": -0.88}, "mean_basin_volumes_Å3": {"Ga": 15.6, "S": 27.5}}, "structure": {"cell": {"a": 3.581, "c": 15.507}, "sites": [["Ga", "4e", 0, 0, 0.1714], ["S", "4f", "1/3", "2/3", 0.1024]], "relaxed_in": "r²SCAN+rVV10", "starting_structure": "a calculated one from the Materials Project"}, "ground_state": {"method": "r²SCAN+rVV10", "program": "our DFT code", "energy_above_hull_meV_per_atom": 0, "magnetic_order": "none"}, "run_times": {"this_property": ["Our DFT code, r²SCAN+rVV10 single point with Bader charges (8 atoms, 363 k-points): 14 s on 4 vCPUs (AMD EPYC)."]}}